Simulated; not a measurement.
{"formula": "WO2Cl2", "space_group": "Pmc2_1", "property": "point defect", "of": {"defect": "Pr on W's site"}, "method": {"name": "r²SCAN+rVV10 supercell at one k-point, searched from several starting structures in PBEsol, corrected for its size, and set against HSE06's band edges, with the 4f electrons of Pr held in the core, as many as Pr³⁺ has", "program": "VASP 6.6.1, with our DFT code for the band edges and the permittivity, and pydefect 0.10.1 for the correction", "known_error": "This sort of defect wasn't checked systematically, but donors' levels deeper than 0.1 eV were 0.4 eV from measured ones on average, and anion vacancies' 0.6 eV; any level at which the 4f shell of Pr gains or loses an electron is missing, and so is any charge that needs one; formation energies were 0.5 eV off for Schottky and Frenkel pairs, nearly all in halides, and a like calculation of neutral oxygen vacancies was 0.8 eV off."}, "notes": ["Charges from −1 to −3 were calculated, in a supercell of 50 atoms whose images lie 10.9 Å apart. There, at one mean-value k-point, away from Γ, VASP relaxed six defect structures with PBEsol, and then, with r²SCAN+rVV10, the best at each charge that the defect held. A relaxation stops, often at its first step in the second functional, once it is predicted to gain under 4 meV more in the first or 8 meV in the second, and that gain is counted. One that runs out of steps may have up to 50 meV left. The size correction (after Kumagai and Oba) uses a static permittivity of 3.9 to 8.9 by axis.", "The remaining notes are on the crystal's structure and ground state.", "The gap in r²SCAN+rVV10 is typically 20 to 30% too narrow, by our tests."], "caution": "Some of these results are doubtful; see the notes after them.", "values": {"stable_charges": null, "transition_levels": null, "formation_energy_with_fermi_level_at_valence_band_top_eV": null, "formation_energy_with_fermi_level_in_mid_gap_eV": null}, "structure": {"cell": {"a": 7.978, "b": 3.865, "c": 7.623}, "sites": [["W", "2a", 0, 0.0554, 0], ["O", "2a", 0, 0.0071, 0.2308], ["O", "2a", 0, 0.4925, 0.483], ["Cl", "4c", 0.2838, 0.0165, 0.4664]], "relaxed_in": "r²SCAN+rVV10", "starting_structure": "a calculated one from the Materials Project"}, "ground_state": {"method": "r²SCAN+rVV10", "program": "our DFT code", "energy_above_hull_meV_per_atom": 17, "magnetic_order": "none"}, "notes_on_the_results": {"notes": ["The band edges are HSE06's, by our DFT code, 3.2 eV apart. Aligned by the mean electrostatic potential, HSE06's valence-band top lies 0.54 eV below r²SCAN+rVV10's, and its conduction-band bottom 0.24 eV above r²SCAN+rVV10's, whose gap is 2.41 eV with the supercell's settings. These values leave out spin–orbit coupling, which narrows the ground state's gap by 0.07 eV. Unless it is said below, a deep level stays put while those edges move, so its depth changes by that edge's shift.", "The defect's levels aren't settled, since at a charge of −1 and −3 the whole cell rearranged. Started from the same rearrangement, the perfect supercell gains nothing that matters in PBEsol, so the rearrangement is the defect's own, and reaches too far for this cell.", "These further numbers aren't settled. States at a charge of −1 and −3 aren't counted, since the whole cell rearranged. If they are counted, then by r²SCAN+rVV10's own states, at −1 and −3, (−1/−3) lies 0.26 eV below the conduction-band bottom. The formation energy in mid-gap is then 6.04 eV, under the conditions of growth that favour the defect most.", "The remaining notes are on the crystal's structure and ground state.", "The crystal lies 17 meV per atom above another structure of this formula, one from our own calculations in space group Cc."]}, "run_times": {"this_property": ["Our DFT code, r²SCAN single point, 2 runs (10 atoms): 11 s (40 k-points) and 18 s (160 k-points) on 4 vCPUs (AMD EPYC).", "Our DFT code, r²SCAN single point with band energies, 2 runs (10 atoms, 40 k-points): 12 s (bands at 20 k-points) and 24 s (bands at 69 k-points) on 4 vCPUs (AMD EPYC).", "Our DFT code, HSE06 single point with band energies (10 atoms, 54 k-points, bands at 4 k-points): 63 s on 16 vCPUs (AMD EPYC).", "Our DFT code, r²SCAN single point with band energies (10 atoms, 108 k-points, bands at 4 k-points): 10 s on 4 vCPUs (AMD EPYC).", "Our DFT code, r²SCAN DFPT Γ-point phonons, permittivity and Born charges with their ground state (10 atoms, 72 k-points, further k-points of its own for the field's response): 33 s on 16 vCPUs (AMD EPYC).", "pydefect, finite-size charge corrections, 8 runs: 2 to 3 s each on 4 vCPUs (AMD EPYC), summing to 22 s.", "Its runs, timed or not, include those on the perfect crystal, and any on an element, but not those behind its hull of competing phases."]}}